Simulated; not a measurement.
{"formula": "Ga2Te5", "space_group": "C2/m", "property": "band gap", "method": {"name": "HSE06, without phonons or spin–orbit coupling, but for the values that name the coupling", "program": "dft"}, "notes": ["HSE06's band edges were sought on its k-mesh, at points where the ground state's bands lie at or near their edges, and where its own levels pointed to a narrower gap. So a place that symmetry doesn't fix is usually taken from those bands, and is only rough.", "The change that spin–orbit coupling makes to the gap is from HSE06 made self-consistent with it.", "Coordinates of k are in the reciprocal axes of the conventional cell."], "caution": "The crystal's structure or ground state is in some doubt; see the notes after the results.", "values": {"band_gap_eV": 0.81, "gap_type": "indirect", "valence_top_at": "near k = (0.07, 0.18, −0.02)", "conduction_bottom_at": "zone-boundary point k = (1, 0, −0.5)", "least_direct_gap_eV": 1.22, "least_direct_gap_at": "near k = (0.9, 0, −0.19)", "band_gap_with_spin_orbit_eV": 0.79, "least_direct_gap_with_spin_orbit_eV": 1.07}, "measured": ["Measured on Ga2Te5 (I4/m): smallest direct gap 1.36 eV (film, optical absorption corrected for scattering)."], "structure": {"cell": {"a": 13.363, "b": 4.172, "c": 9.955, "beta": 126.14}, "sites": [["Ga", "4i", 0.3773, 0, 0.5954], ["Te", "2a", 0, 0, 0], ["Te", "4i", 0.1819, 0, 0.6084], ["Te", "4i", 0.4085, 0, 0.1226]], "relaxed_in": "r²SCAN+rVV10", "starting_structure": "a calculated one from the Alexandria database"}, "ground_state": {"method": "r²SCAN+rVV10", "program": "dft", "energy_above_hull_meV_per_atom": 7, "band_gap_eV": 0.53, "band_gap_with_spin_orbit_eV": 0.52, "magnetic_order": "none"}, "notes_on_the_results": {"notes": ["The remaining notes are on the crystal's structure and ground state.", "The crystal lies 7 meV per atom above another structure of this formula, one from the Materials Project in space group I4/m."], "on_the_method": {"known_error": "In our tests on 27 semiconductors to which it gave under 1 eV, HSE06 missed the measured gap by 0.2 eV on average."}}, "run_times": {"this_property": ["HSE06 single point with band energies, 2 runs (7 atoms): 15 s (24 k-points, bands at 3 k-points) and 27 s (81 k-points, bands at 8 k-points) on 16 vCPUs (AMD EPYC).", "HSE06+SOC single point with band energies (7 atoms, 24 k-points, bands at 3 k-points): 1.7 min on 16 vCPUs (AMD EPYC).", "Together these used 39 vCPU-minutes."]}}